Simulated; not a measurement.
{"formula": "AmGe2VO7", "space_group": "C2", "property": "effective masses", "method": {"name": "r²SCAN+U without spin–orbit coupling or phonons, as the bare bands' conductivity masses, averaged over each edge's carriers at 300 K", "program": "The DFT code and BoltzTraP2 26.3.1"}, "notes": ["A carrier's mass is the harmonic mean over directions.", "The distance to the next band is the least at one k-point, among the states within 0.1 eV of the edge.", "A density-of-states mass is that of one band with both spins which would hold as many carriers.", "The moments are held in their order, which a real crystal may have lost at 300 K. Another order, even of nearly the same energy, can halve or double a heavy mass.", "These masses can depend strongly on the U, and with the same U two codes differed by a quarter in one of our tests. Real carriers in such a crystal may hop as small polarons, which are left out.", "In reality an actinide's 5f bands are much changed by spin–orbit coupling and by correlation, which are left out, so the figures for any edge that is made of them are only a rough guide.", "Coordinates of k are in the reciprocal axes of the conventional cell.", "The remaining notes are on the crystal's structure and ground state.", "Nearly all the compounds of Am from which the hull is built are copies of like elements' compounds, so a missing competing phase is likelier than usual.", "A partly filled 5f shell has several states in r²SCAN, and a calculation can end in one that is up to 0.1 eV per atom above the lowest, with another gap and another ranking of the magnetic orders. In our tests against measurement, r²SCAN bound trivalent americium too weakly, by about 0.8 eV for each Am atom, and tetravalent by 0.4. So it can make americium divalent where it really isn't.", "The ground state's moments on americium are the spins alone, without the orbital moments that spin–orbit coupling brings. In trivalent americium, the usual kind, the orbital moment cancels the spin, so americium may really have no moment.", "r²SCAN puts the filled 5f levels of americium too high and the empty ones too low, so the real gap may be much wider than r²SCAN's, as it was by 1.5 to 2 eV in our tests of three dioxides.", "With spin–orbit coupling a gap in r²SCAN+U is usually too narrow, so it needn't be nearer the real one than the gap without.", "r²SCAN+U can choose the wrong magnetic order, or give one to a crystal that really has none."], "caution": "Some of these results are doubtful; see the notes after them.", "structure": {"cell": {"a": 6.902, "b": 8.652, "c": 4.819, "beta": 99.6}, "sites": [["Am", "2a", 0, 0, 0], ["Ge", "4c", 0.224, 0.2774, 0.4232], ["V", "2a", 0, 0.5992, 0], ["O", "2b", 0, 0.1959, 0.5], ["O", "4c", 0.1141, 0.7855, 0.2602], ["O", "4c", 0.1938, 0.4474, 0.2289], ["O", "4c", 0.219, 0.6263, 0.7924]], "relaxed_in": "r²SCAN+U (U = 1 eV on V)", "starting_structure": "a guess, made by putting other elements into another crystal's structure, with its cell estimated from like compounds, by learned potentials and a fit to DFT's volumes"}, "values": {"electron_mass_mₑ": 12, "electron_masses_by_direction_mₑ": {"at 17° from the normal to the bc plane": 7.8, "at 17° from c": 15, "along b": 21}, "electron_density_of_states_mass_mₑ": 8.3, "effective_density_of_conduction_states_at_300_K_per_cm3": 6e+20, "conduction_bottom_at": "near k = (0.58, 0, 0.1)", "distance_to_the_next_conduction_band_of_its_spin_eV": 0.56, "distance_to_the_conduction_bottom_of_the_other_spin_eV": 1.69, "hole_mass_mₑ": 12, "hole_masses_by_direction_mₑ": {"at 3° from the normal to the ab plane": 9.7, "along b": 13, "at 3° from a": 14}, "hole_density_of_states_mass_mₑ": 7.7, "effective_density_of_valence_states_at_300_K_per_cm3": 5.4e+20, "valence_top_at": "near k = (0.57, 0, −0.25)", "distance_to_the_next_valence_band_of_its_spin_eV": 0.23, "distance_to_the_valence_top_of_the_other_spin_eV": 2.38}, "ground_state": {"method": "r²SCAN+U", "program": "dft", "energy_above_hull_meV_per_atom": 34, "magnetic_order": "ferromagnetic", "kind_of_order_is_decided_in_this_method": false}, "notes_on_the_results": {"notes": ["The gap of these bands, 0.51 eV, is well under HSE06's, 2.83, so their edges may be other states than the real ones, or have other shapes.", "The real crystal may be a metal, without these band edges.", "The remaining notes are on the crystal's structure and ground state.", "The magnetic order is undecided, since the lowest states are too close to rank with confidence."], "on_the_method": {"known_error": "We have no test on magnets or on bands as narrow as its electrons' and holes', whose masses depend strongly on the functional and the U, and whose real carriers often hop as small polarons."}}, "run_times": {"this_property": ["r²SCAN+U single point with band energies, 5 runs (11 atoms, 288 k-points, spin-polarised): from 38 s (bands at 2 k-points) to 1.9 min (bands at 320 k-points) on 16 vCPUs (Intel Xeon), summing to 6.6 min.", "BoltzTraP2, band interpolation and Boltzmann transport (11 atoms, 5 bands, 253 irreducible k-points): 6 s on 4 vCPUs (AMD EPYC).", "Together these used 1.8 vCPU-hours."]}}